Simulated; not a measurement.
{"formula": "Sr2MgAu", "space_group": "Amm2", "property": "relaxed structure and formation energy", "method": {"name": "r²SCAN", "program": "dft", "known_error": "On alloys and other crystals with few anions or none in our tests, it missed measured formation enthalpies by 0.05 eV per atom and volumes by 1.5% on average. Its competing phases and elements may have used any of our builds. Put on one zero, their energies agreed within 0.13 meV per atom in nine of ten, but about one magnetic run in fifty ended in another state."}, "notes": ["A learned potential took the relaxation's first steps, and DFT finished it. No distortion of lower symmetry was looked for, except any that an order of spins or orbitals brings, so the crystal may be unstable against one.", "The values with spin–orbit coupling rest on a further run, with no atom moved. All the others leave it out.", "The hull is built from a list of measured and predicted phases of these elements, in the same method. Most of those were relaxed by a learned potential and then loosely by DFT, which in a few left the potential's cell as it was.", "In our tests the cohesive energies of 22 transition metals missed by 0.4 eV per atom on average, and a compound carries its elements' errors in proportion.", "The states at the Fermi level are averaged over about 0.1 eV.", "A label such as Sr1 counts that element's sites, in the structure's order.", "The formation energy is relative to fcc Sr (ferromagnetic in r²SCAN, unlike the real metal; the moments lower that metal by about 8 meV per Sr atom), hcp Mg and fcc Au.", "Our list of phases has no other structure of this formula, so none was compared."], "structure": {"cell": {"a": 4.619, "b": 4.782, "c": 12.22}, "sites": [["Sr", "2a", 0, 0, 0], ["Sr", "2b", 0.5, 0, 0.2912], ["Mg", "2a", 0, 0, 0.6981], ["Au", "2b", 0.5, 0, 0.5783]], "relaxed_in": "r²SCAN", "before_relaxation": {"source": "a calculated one from the Alexandria database", "space_group": "Amm2", "cell": {"a": 4.662, "b": 4.725, "c": 12.323}, "sites": [["Sr", "2a", 0, 0, 0], ["Sr", "2b", 0.5, 0, 0.2906], ["Mg", "2a", 0, 0, 0.7014], ["Au", "2b", 0.5, 0, 0.5786]]}}, "values": {"formation_energy_eV_per_atom": -0.416, "energy_above_hull_meV_per_atom": 66, "cohesive_energy_eV_per_atom": 2.6, "band_gap_eV": 0.0, "states_at_fermi_level_per_eV_per_atom": 0.67, "unenhanced_sommerfeld_coefficient_mJ_per_K2_per_mol_of_atoms": 1.59, "density_g_per_cm3": 4.88, "volume_Å3_per_atom": 33.74, "magnetic_order": "none", "formation_energy_with_spin_orbit_eV_per_atom": -0.423, "band_gap_with_spin_orbit_eV": 0.0, "states_at_fermi_level_with_spin_orbit_per_eV_per_atom": 0.65, "dimensions_of_bonding": 3, "is_polar": true, "nearest_neighbours_Å": {"Mg–Au": 2.73, "Sr–Mg": 3.4, "Sr–Au": 3.46}, "neighbours": {"Sr1": "3 Mg (2 at 3.40 and 1 at 3.69 Å), 4 Au at 3.46 Å and 6 Sr (4 at 4.19 and 2 at 4.24 Å)", "Sr2": "3 Au (1 at 3.51 and 2 at 3.53 Å), 4 Mg at 3.51 Å and 6 Sr (4 at 4.19 and 2 at 4.24 Å)", "Mg": "2 Au at 2.73 Å (115° apart) and 7 Sr (2 at 3.40, 4 at 3.51 and 1 at 3.69 Å)", "Au": "2 Mg at 2.73 Å (115° apart) and 7 Sr (4 at 3.46, 1 at 3.51 and 2 at 3.53 Å)"}, "lowest_mixture_of_other_formulas": [{"formula": "Sr7Au3", "space_group": "P6_3mc", "share_of_atoms": 0.455, "formation_energy_eV_per_atom": -0.537, "structure_is_from": "the Materials Project"}, {"formula": "SrMgAu", "space_group": "Pnma", "share_of_atoms": 0.341, "formation_energy_eV_per_atom": -0.631, "structure_is_from": "OQMD"}, {"formula": "SrMg2", "space_group": "P6_3/mmc", "share_of_atoms": 0.204, "formation_energy_eV_per_atom": -0.111, "structure_is_from": "the Materials Project"}], "energy_above_that_mixture_meV_per_atom": 66}, "notes_on_the_results": {"notes": ["No lower state came from starting with parallel or opposed spins."]}, "run_times": {"relaxation_and_ground_state": ["The learned potential PET-MAD, first guess at the structure, which DFT may not use (4 atoms): 11 s on 4 vCPUs (Intel Xeon).", "r²SCAN single point, 9 runs: from 8 s (4 atoms, 240 k-points, light settings) to 1.8 min (8 atoms, 128 k-points, spin-polarised, light settings) on 4 vCPUs (AMD EPYC), summing to 6.3 min.", "r²SCAN single point (8 atoms, 128 k-points, spin-polarised, light settings): 67 s on 16 vCPUs (AMD EPYC).", "r²SCAN relaxation (4 atoms, 256 k-points, 5 steps): 20 s on 4 vCPUs (AMD EPYC).", "r²SCAN relaxation (4 atoms, 1,600 k-points, 6 steps): 24 s on 16 vCPUs (AMD EPYC).", "r²SCAN single point with band energies (4 atoms, 320 k-points, bands at 284 k-points): 23 s on 4 vCPUs (AMD EPYC).", "r²SCAN single point with density of states (4 atoms, 1,404 k-points): 12 s on 16 vCPUs (AMD EPYC).", "r²SCAN+SOC single point with density of states (4 atoms, 1,404 k-points): 37 s on 16 vCPUs (AMD EPYC).", "Together these used 66 vCPU-minutes."]}}